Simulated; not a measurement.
{"formula": "RbBiO2", "space_group": "C2/c", "property": "spin–orbit splittings at the band edges", "method": {"name": "r²SCAN with spin–orbit coupling", "program": "dft", "known_error": "In our tests on 11 semiconductors with no atom heavier than tellurium, r²SCAN's split-off energies were typically 5% under the measured ones (in Carrier and Wei, arXiv:cond-mat/0403409), while its gaps are usually too narrow, and its spin splittings have had only one test against measurement (Sakano et al., arXiv:1205.3005)."}, "notes": ["The bands, and so the gap, were made self-consistent with spin–orbit coupling, with no atom moved.", "The crystal has an inversion, which with time reversal keeps every level twofold, so no band's spins are split.", "Coordinates of k are in the reciprocal axes of the conventional cell."], "values": {"r²SCAN_gap_without_the_coupling_eV": 2.44, "r²SCAN_gap_with_the_coupling_eV": 2.36, "valence_top_at": "zone-boundary point k = (0, 1, 0)", "conduction_bottom_at": "zone-boundary point k = (0, 1, 0)", "valence_spin_splitting_meV": 0, "valence_spin_splitting_coefficient_α_eV_Å": 0, "conduction_spin_splitting_meV": 0, "conduction_spin_splitting_coefficient_α_eV_Å": 0}, "structure": {"cell": {"a": 8.089, "b": 8.503, "c": 5.982, "beta": 123.83}, "sites": [["Rb", "4e", 0, 0.1345, 0.25], ["Bi", "4e", 0, 0.5971, 0.25], ["O", "8f", 0.1818, 0.4403, 0.2149]], "relaxed_in": "r²SCAN", "starting_structure": "a calculated one from the Materials Project"}, "ground_state": {"method": "r²SCAN", "program": "dft", "energy_above_hull_meV_per_atom": 0, "magnetic_order": "none"}, "notes_on_the_results": {"notes": ["Without the coupling, neither edge is a threefold level that lies clear of the other bands, so no split-off energy is given.", "The remaining notes are on the crystal's structure and ground state.", "Without spin–orbit coupling, a wide gap in r²SCAN of an oxide of Bi is typically within about 10% of the measured edge of absorption."]}, "run_times": {"this_property": ["r²SCAN+SOC single point with band energies (8 atoms, 60 k-points, with a search for the band edges over many further k-points): 10 s on 16 vCPUs (AMD EPYC)."]}}